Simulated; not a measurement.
{"formula": "TeSe3O", "space_group": "P1", "property": "refractive index and optical absorption", "method": {"name": "r²SCAN+rVV10 by independent particles, moved to HSE06's gap, without excitons, local fields, phonons or spin–orbit coupling", "program": "dft", "known_error": "In our tests on 54 crystals with direct gaps over 1.2 eV, it missed the refractive index measured below the gap by 3% on average, while Abbe numbers were about a quarter too high, and absorption near the edge was often only half the measured."}, "notes": ["Local fields would lower the index and the absorption most for light polarised perpendicular to its layers. In our tests on four layered semiconductors, that index less the one within the layers was 0.2 to 0.6 too high, so a large birefringence may be half the real one, and a small one many times too small or of the wrong sign. If p, d or f levels of Te form a band edge, spin–orbit coupling mixes them, which can brighten a weak or forbidden transition, though not one that parity forbids, and can shrink the spread between polarisations.", "The onsets share the error of HSE06's gap. In our tests on 150 semiconductors to which it gave 1 to 4 eV, HSE06 missed the measured gap by 0.3 eV on average, and was up to about 1 eV too narrow in ionic ones.", "Coordinates of k are in the reciprocal axes of the conventional cell.", "The remaining notes are on the crystal's structure and ground state.", "The gap in r²SCAN+rVV10 is typically 20 to 30% too narrow, by our tests."], "caution": "Some of these results are doubtful; see the notes after them.", "values": {"refractive_index_at_long_wavelengths": 2.73, "electronic_permittivity": 7.48, "refractive_index_at_589_nm": 3.34, "refractive_index_at_589_nm_by_polarisation": {"at 28° from a": 3.09, "at 23° from c": 3.34, "at 24° from b": 3.57}, "birefringence_at_long_wavelengths": 0.205, "birefringence_at_589_nm": 0.479, "abbe_number": null, "onset_of_direct_absorption_at_1_per_μm_eV": 2.11, "onset_above_band_gap_eV": 0.08, "onset_of_direct_absorption_at_10_per_μm_eV": 2.37, "direct_absorption_at_589_nm_per_μm": 0.98, "efficiency_of_an_ideal_solar_cell_0.5_μm_thick_by_direct_absorption_percent": 19.4}, "structure": {"cell": {"a": 4.244, "b": 8.382, "c": 8.021, "alpha": 80.02, "beta": 84.12, "gamma": 76.17}, "sites": [["Te", "1a", 0, 0, 0], ["Te", "1a", 0.4194, 0.1276, 0.6129], ["Se", "1a", 0.1905, 0.6781, 0.0562], ["Se", "1a", 0.1379, 0.7744, 0.5102], ["Se", "1a", 0.2838, 0.3642, 0.8166], ["Se", "1a", 0.4877, 0.6732, 0.2886], ["Se", "1a", 0.8934, 0.5628, 0.6702], ["Se", "1a", 1.0449, 0.2538, 0.3942], ["O", "1a", 0.0837, 1.0224, 0.7573], ["O", "1a", 0.5671, 0.0151, 0.9612]], "relaxed_in": "r²SCAN+rVV10", "starting_structure": "a calculated one from the Alexandria database"}, "ground_state": {"method": "r²SCAN+rVV10", "program": "dft", "energy_above_hull_meV_per_atom": 134, "magnetic_order": "none"}, "notes_on_the_results": {"notes": ["Every transition is moved up by 0.53 eV, which makes the least direct gap 2.07 eV, as in HSE06. The band gap in HSE06 is 2.03 eV, and without phonons nothing is absorbed between the two.", "The transition across r²SCAN+rVV10's least direct gap, at the zone-boundary point k = (0, 0, 0.5), is weak: its Kane energy 2|p|²/m is 0.22 eV, as a mean over polarisations. The first transition at that point whose mean Kane energy is 1 eV or more lies 1.21 eV higher.", "Some polarisation reaches 1 per μm at 2.07 eV, and at 2.26 eV all of them do, a spread of 0.19 eV. The first polarisation lies nearly perpendicular to the ac plane and the last at 25° from c, 89° apart.", "Up to 9 eV, the mean ε₂, smoothed, has peaks of 9.3 at 3.9 eV and 5.0 at 8.4 eV.", "Light of 589 nm lies above the direct gap, so the index there is the real part of a complex one, which we haven't tested and which can change fast with the wavelength. The mean index rises by 0.5493 from 656 to 486 nm, for an Abbe number of 4.3, which doesn't count, since the crystal absorbs at or near those wavelengths.", "Sunlight (AM1.5G) offers 13.9 mA/cm² above the band gap of 2.03 eV, of which a film 500 nm thick on a mirror, with no reflection at its front, absorbs 12.2. With only the radiative loss of a perfect absorber with that gap, a film's efficiency would be 19.4%.", "The remaining notes are on the crystal's structure and ground state.", "The crystal's relaxation moved far from the starting structure."]}, "run_times": {"this_property": ["HSE06 single point with band energies (10 atoms, 72 k-points, bands at 6 k-points): 55 s on 32 vCPUs (AMD EPYC).", "r²SCAN+rVV10 single point with independent-particle optics, 2 runs (10 atoms, 72 k-points): 1.7 min (1 k-point for the optics, 19 empty bands) and 34 min (50 empty bands) on 4 vCPUs (AMD EPYC).", "Together these used 2.9 vCPU-hours."]}}